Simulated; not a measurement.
{"formula": "BaCaCr2O8", "space_group": "P-3m1", "property": "surface energy and band edges", "of": {"face": "(0 0 0 1)", "termination": "half a plane of Ba, with O at 0.08 Å beneath it as cut"}, "method": {"name": "r²SCAN on a slab, with HSE06 for the band edges that are marked so", "program": "dft", "known_error": "In our tests on ten faces, ionisation energies were on average 0.4 eV off in HSE06 and 0.8 in r²SCAN, and up to 1.1 and 1.7 too low (MgO), and seven faces' affinities 0.3 and 0.4 eV off on average, and up to 0.9 and 1.2; the surface energy is untested."}, "notes": ["The band edges are the crystal's own, and leave out the face's states in the gap.", "The cut leaves half of one plane on each side, and a face that ends in a whole plane can have very different values.", "The cut breaks 22.1 Ba–O (2.79 to 3.23 Å) bonds per nm², for the two new faces together.", "The slab is bare and stoichiometric. A learned potential (PET-OMat) chose its cut and starting positions, from which r²SCAN relaxed it, with its middle held. A reconstruction may have been missed.", "The remaining notes are on the crystal's structure and ground state.", "In a chromate or an alkali metal's vanadate, the gap in r²SCAN can be too wide, as four were by 15 to 23% in our tests."], "values": {"surface_energy_J_per_m2": 0.56, "ionisation_energy_eV": 6.02, "electron_affinity_eV": 2.97, "ionisation_energy_hse06_eV": 6.74, "electron_affinity_hse06_eV": 2.55, "gap_at_face_eV": 2.79, "empty_surface_states_below_conduction_bottom_eV": 0.25, "tensile_surface_stress_averaged_over_directions_N_per_m": -0.2, "outer_atoms_move_out_from_slab_middle_A": {"Ba": -0.33}}, "structure": {"cell": {"a": 5.599, "c": 7.658}, "sites": [["Ba", "1a", 0, 0, 0], ["Ca", "1b", 0, 0, 0.5], ["Cr", "2d", "1/3", "2/3", 0.2224], ["O", "2d", "1/3", "2/3", 0.0106], ["O", "6i", 0.1728, 0.8272, 0.291]], "relaxed_in": "r²SCAN", "starting_structure": "a calculated one from the Alexandria database", "slab": {"atoms": 72, "thickness_A": 23.0, "surface_cell": {"a": 5.6, "b": 9.7, "gamma": 90.0}}}, "ground_state": {"method": "r²SCAN", "program": "dft", "energy_above_hull_meV_per_atom": 41, "magnetic_order": "none"}, "run_times": {"this_property": ["The learned potential PET-OMat, first guess at the structure, which DFT may not use (12 atoms): 7 s on 4 vCPUs (AMD EPYC).", "The learned potential PET-OMat, screening and relaxations of candidate slabs, 4 runs (at most 128 atoms): from 85 s (1 face) to 21 min (12 faces) on 16 vCPUs (AMD EPYC), summing to 30 min.", "r²SCAN relaxation in a fixed cell, 6 runs (cell with vacuum): from 19 s (36 atoms, 9 k-points, 6 steps) to 74 s (72 atoms, 6 k-points, 8 steps) on 16 vCPUs (Intel Xeon), summing to 4.1 min.", "r²SCAN single point, 7 runs (cell with vacuum): from 17 s (48 atoms, 6 k-points) to 63 s (72 atoms, 8 k-points) on 16 vCPUs (Intel Xeon), summing to 3.8 min.", "r²SCAN single point, 5 runs: from 14 s (12 atoms, 64 k-points) to 70 s (48 atoms, 3 k-points, cell with vacuum) on 4 vCPUs (Intel Xeon), summing to 2.8 min.", "r²SCAN single point with band energies, 3 runs (cell with vacuum): from 52 s (60 atoms, 12 k-points, bands at 22 k-points) to 84 s (72 atoms, 12 k-points, bands at 18 k-points) on 16 vCPUs (Intel Xeon), summing to 3.6 min.", "r²SCAN single point with band energies (12 atoms, 36 k-points, bands at 1 k-point): 8 s on 4 vCPUs (Intel Xeon).", "HSE06 single point with band energies (12 atoms, 36 k-points, bands at 1 k-point): 7 s on 16 vCPUs (Intel Xeon).", "HSE06 single point, 3 runs (cell with vacuum): from 47 s (36 atoms, 6 k-points) to 1.9 min (48 atoms, 6 k-points) on 16 vCPUs (Intel Xeon), summing to 3.5 min.", "Together these used 12 vCPU-hours.", "These runs were for 3 cuts of its faces together."]}}